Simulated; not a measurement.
{"formula": "NbTe2", "space_group": "R3m", "property": "plasma frequency and Fermi velocity", "method": {"name": "r²SCAN+rVV10", "program": "The DFT code and BoltzTraP2 26.3.1", "known_error": "In our tests on 28 metals, its plasma frequencies missed the measured ones by 13% in the median and were mostly too high, most of all in the magnets Fe and FeSn, at 1.7 and 2.6 times the measured."}, "notes": ["BoltzTraP2 interpolated the bands from 1943 irreducible k-points. The sums over the Fermi surface are at 300 K, without spin–orbit coupling. The plasma frequency is Drude's, unscreened. All electrons are taken to have one mean free path λ, which isn't calculated. Correlations that make electrons heavier are left out.", "These are the figures of the magnetic order that is given, and can change much with that order.", "The remaining notes are on the crystal's structure and ground state.", "r²SCAN+rVV10 can give a metal moments that are too large, or that the real one lacks, and can choose the wrong order."], "caution": "The crystal's structure or ground state is in some doubt; see the notes after the results.", "values": {"plasma_frequency_eV": 1.67, "rms_fermi_velocity_1e5_m_per_s": 2.65, "resistivity_times_mean_free_path_1e-16_ohm_m2": 51.4, "lowest_plasma_frequency_eV": 1.01, "highest_plasma_frequency_eV": 1.91, "resistivity_times_mean_free_path_along_best_axis_1e-16_ohm_m2": 37.4, "resistivity_times_mean_free_path_along_worst_axis_1e-16_ohm_m2": 205, "spin_polarisation_of_current_percent": -29}, "structure": {"cell": {"a": 3.708, "c": 20.865}, "sites": [["Nb", "3a", 0, 0, 0], ["Te", "3a", 0, 0, 0.2464], ["Te", "3a", 0, 0, 0.4208]], "relaxed_in": "r²SCAN+rVV10", "starting_structure": "a calculated one from the Open Quantum Materials Database"}, "ground_state": {"method": "r²SCAN+rVV10", "program": "dft", "energy_above_hull_meV_per_atom": 0, "magnetic_order": "ferromagnetic", "kind_of_order_is_decided_in_this_method": false}, "notes_on_the_results": {"notes": ["The plasma frequency is 1.91 eV in the ab plane and 1.01 along c, with a root mean square of 1.67.", "The resistivity times λ is 37.4 × 10⁻¹⁶ Ω m² in the ab plane and 205 along c, with a harmonic mean of 51.4.", "The mean plasma frequency is 0.99 eV for the majority spin and 1.34 eV for the minority spin, which add in squares. In these sums the two spins have 0.08 and 0.33 states per eV and atom, with root-mean-square velocities of 3.51 and 2.38 × 10⁵ m/s. With one relaxation time, the current's spin polarisation is 29%, in favour of the minority spin.", "The remaining notes are on the crystal's structure and ground state.", "The magnetic order is undecided, since the lowest states are too close to rank with confidence."]}, "run_times": {"this_property": ["r²SCAN+rVV10 single point with band energies, 8 runs (3 atoms, 3,136 k-points, spin-polarised): from 15 s (bands at 132 k-points) to 23 s (bands at 320 k-points) on 16 vCPUs (AMD EPYC), summing to 2.7 min.", "BoltzTraP2, band interpolation and Boltzmann transport, 4 runs (3 atoms, 3 bands): from 4 s (132 irreducible k-points) to 31 s (1,943 irreducible k-points) on 4 vCPUs (AMD EPYC), summing to 49 s.", "Together these used 46 vCPU-minutes."]}}